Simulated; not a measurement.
{"property": "formation energy and charge levels of a defect in a 2D semiconductor or insulator", "host": "monolayer WSe₂ (2H)", "formula": "WSe2", "defect": "Os on a site of W", "symbol": "Os_W", "series": ["Atoms on a site of W, in monolayer WSe₂, with what is put in changing", "Monolayers with Os on the site of a cation, with the host changing"], "method": "Plane-wave PAW DFT in our DFT code, on a free-standing monolayer that repeats only in its plane, with no symmetry and no vibrations. r²SCAN+rVV10 made 76 rough relaxations in a cell of 48 sites at one k-point, from different sites, remade bonds, random moves and net spins, and from the lowest neutral shapes among 120 relaxations in the learned potential PET-MAD and in another. r²SCAN+rVV10 relaxed the lowest few at each charge in the main cell of 108 sites at Γ, and HSE06, which has no dispersion here, relaxed the lowest few of those, and each charge's shape at the next. r²SCAN+rVV10 also tried HSE06's lowest. rev-vdW-DF2 relaxed only r²SCAN+rVV10's lowest, or failing that HSE06's. Each of these three functionals has its own lattice, which is held. Forces were brought under 0.025 eV/Å. The charges from −2 to +2 were tried. The screened hybrid is a single point on HSE06's structure. It is r²SCAN with a share of exact exchange that follows the sheet's calculated screening, from 6% at short range to 100% at long range. Spin–orbit coupling is only in the values that name it, which are single points with any moment along the normal. Each listed charge's lowest state in the main cell was tested by our DFT code's search for lower electronic states. A charged cell is corrected to a lone defect by our own form of the dielectric-slab correction (after Komsa and others, Phys. Rev. X 4, 031044), with r²SCAN+rVV10's static polarisabilities and the far atoms' potentials.", "lab_check_and_known_error": "This kind missed its lab check for levels, sites and ionisation energies, and passed it for the type of doping. The levels were measured by tunnelling in Mo and W dichalcogenides on substrates, while these sheets are free, and are themselves uncertain by 0.1 to 0.35 eV. With spin–orbit shifts added, HSE06's one-electron levels missed 21 measured depths by 0.30 eV on average (14% of the gap, against a mark of 10%), mostly by being shallower, and ordered 87% of clearly different pairs rightly. Its charge transition levels missed 12 by 0.29 eV (15%), the screened hybrid's by 0.27 (14%), and both ordered only 55% rightly. HSE06 had the measured type of doping in 24 of 26 cases, and the site, shape or spin in 10 of 14, some of them measured on thicker crystals, and two hosts' ionisation energies missed by 3% on average. Before doubtful measurements were set aside those were 25 of 29, 10 of 15 and, for three hosts, 6%. No formation energy was checked against a measurement. In r²SCAN+rVV10, and mostly in Mo and W dichalcogenides, a cell about twice as large moved formation energies and levels by 0.02 eV on average (under 1% of the mean energy or gap), though a shallow carrier's can move by 0.2. In that functional VASP repeated 49 formation energies to 0.02 eV on average (0.7% of their mean size), and 99 levels to under 0.01 eV (0.3% of the gap). In 59 cases from across this kind, a search with three times the starts found an HSE06 state that was over 0.1 eV lower (4% of a typical gap) at 10 of 195 charges, by up to 0.85 eV, though at none in a Mo or W dichalcogenide.", "definitions": "A defect counts as named while its guests stay near their sites and no other atom leaves its own by most of a bond. Other defects of the same atoms, such as swaps, weren't searched in full. Charge transition levels are thermodynamic, between the lowest shapes and spins found at each charge, and include the weakly screened energy of charging a sheet in vacuum. Of the band gaps, only the screened hybrid's and G₀W₀'s have that energy too, so a level just beyond another method's edge (a negative depth) can be inside a free sheet's gap. The screened hybrid's depths can be a few tenths of an eV too large, as its gap is mostly wider than G₀W₀'s and lacks spin–orbit coupling. A substrate or a dielectric would narrow the gap, and make donors and acceptors shallower. A carrier spreads over the cell if its mean weight on the outer half of the atoms is over 60% of that on all. A charge that is only such a carrier isn't counted, and a method that doesn't hold a charge has no value for its levels. A defect that is positive at mid-gap acts as a donor, and one that is negative as an acceptor, while a neutral one may still be a deep trap. There two charges are given where a level lies within 0.1 eV, and a neutral defect's spread carrier counts as given up. The screening length is 2π times the in-plane polarisability. One-electron levels are Kohn–Sham eigenvalues above that method's valence band, aligned by the far atoms with no charge correction. They're among the ten bands on either side of the last filled one, less those that spread over the cell. Without spin or spin–orbit coupling each holds two electrons. HSE06's solid reservoirs have r²SCAN+rVV10's cells, which are scaled to its own minimum unless they hold layers, chains or molecules. In a limit that is rich in one of the host's elements, the monolayer sets the other's, and no further compound is considered. A method in which the monolayer is unstable against its elements has no such limits. Heights count from the bent sheet, and nearest atoms are in Å from the defect's middle, with z along the normal. Moments are Hirshfeld's. A small v is a vacancy.", "notes": ["HSE06 suits metals poorly, so its formation energies that rest on metallic Os are less sure, though the levels don't rest on that. In HSE06, r²SCAN+rVV10 and rev-vdW-DF2 that metal has a cohesion of about 7.5, 8.6 and 8.7 eV an atom.", "In r²SCAN+rVV10 the level to the charge -2 lies well inside the conduction band, and isn't listed.", "In HSE06 the charge -1 is stable over less than 0.15 eV, which is within the method's error."], "host_values": {"lattice_constants_Å": {"HSE06": [3.287], "r²SCAN+rVV10": [3.299], "rev-vdW-DF2": [3.304]}, "bonds_in_HSE06_Å": {"W–Se": [2.52]}, "band_gap_eV": {"HSE06": 2.08, "screened hybrid": 2.58, "r²SCAN+rVV10": 1.7, "rev-vdW-DF2": 1.6, "r²SCAN+rVV10 with spin–orbit coupling": 1.41, "G₀W₀ from r²SCAN, on HSE06's structure": 2.35}, "valence_band_from_the_vacuum_eV": {"HSE06": -5.47, "screened hybrid": -5.77, "r²SCAN+rVV10": -5.34, "rev-vdW-DF2": -5.31, "r²SCAN+rVV10 with spin–orbit coupling": -5.09}, "static_screening_length_in_r²SCAN+rVV10_Å": 44.1, "formation_energy_eV_per_formula_unit": {"HSE06": -1.94, "r²SCAN+rVV10": -1.62, "rev-vdW-DF2": -1.48}}, "formation_energy_when_neutral_eV": {"from hcp Os and bcc W": {"HSE06": 2.53, "r²SCAN+rVV10": 2.65, "rev-vdW-DF2": 2.57}, "on the two limits": "They are lower bounds, since a guest's own compounds with the host's elements may form first, which can raise them by several eV.", "W-rich, with Os from hcp Os": {"HSE06": 2.53, "r²SCAN+rVV10": 2.65, "rev-vdW-DF2": 2.57}, "Se-rich, with Os from hcp Os": {"HSE06": 0.59, "r²SCAN+rVV10": 1.03, "rev-vdW-DF2": 1.09}}, "charge_with_the_Fermi_level_at_mid_gap": {"HSE06": "0", "screened hybrid": "0", "r²SCAN+rVV10": "0", "rev-vdW-DF2": "0"}, "charges_stable_within_the_gap": {"HSE06": [1, 0, -1], "screened hybrid": [2, 1, 0, -1]}, "charge_transition_levels": [{"transition": "(+2/+1)", "from_the_vacuum_eV": {"HSE06": -5.55, "screened hybrid": -5.55, "r²SCAN+rVV10": -5.55, "rev-vdW-DF2": -5.55, "r²SCAN+rVV10 with spin–orbit coupling": -5.56}, "above_the_valence_band_eV": {"HSE06": -0.07, "screened hybrid": 0.21, "r²SCAN+rVV10": -0.21, "rev-vdW-DF2": -0.23, "r²SCAN+rVV10 with spin–orbit coupling": -0.47}, "below_the_conduction_band_eV": {"HSE06": 2.15, "screened hybrid": 2.36, "r²SCAN+rVV10": 1.91, "rev-vdW-DF2": 1.83, "r²SCAN+rVV10 with spin–orbit coupling": 1.88}}, {"transition": "(+1/0)", "from_the_vacuum_eV": {"HSE06": -4.79, "screened hybrid": -4.76, "r²SCAN+rVV10": -4.77, "rev-vdW-DF2": -4.85, "r²SCAN+rVV10 with spin–orbit coupling": -4.78}, "above_the_valence_band_eV": {"HSE06": 0.69, "screened hybrid": 1.01, "r²SCAN+rVV10": 0.57, "rev-vdW-DF2": 0.46, "r²SCAN+rVV10 with spin–orbit coupling": 0.31}, "below_the_conduction_band_eV": {"HSE06": 1.39, "screened hybrid": 1.57, "r²SCAN+rVV10": 1.13, "rev-vdW-DF2": 1.14, "r²SCAN+rVV10 with spin–orbit coupling": 1.1}}, {"transition": "(0/-1)", "from_the_vacuum_eV": {"HSE06": -3.5, "screened hybrid": -3.55, "r²SCAN+rVV10": -3.6, "rev-vdW-DF2": -3.62, "r²SCAN+rVV10 with spin–orbit coupling": -3.62}, "above_the_valence_band_eV": {"HSE06": 1.97, "screened hybrid": 2.22, "r²SCAN+rVV10": 1.75, "rev-vdW-DF2": 1.69, "r²SCAN+rVV10 with spin–orbit coupling": 1.47}, "below_the_conduction_band_eV": {"HSE06": 0.11, "screened hybrid": 0.36, "r²SCAN+rVV10": -0.05, "rev-vdW-DF2": -0.09, "r²SCAN+rVV10 with spin–orbit coupling": -0.06}}], "agreement_of_the_methods": "HSE06, r²SCAN+rVV10 and rev-vdW-DF2 agree on the sign of the formation energy from the elements, and span 0.12 eV, or 5% of the largest. HSE06, screened hybrid, r²SCAN+rVV10 and rev-vdW-DF2 agree on its charge at mid-gap. From the vacuum, the 4 functionals' (+2/+1) levels span 0.00 eV, or 0% of HSE06's gap. From the vacuum, the 4 functionals' (+1/0) levels span 0.09 eV, or 4% of HSE06's gap. From the vacuum, the 4 functionals' (0/-1) levels span 0.12 eV, or 6% of HSE06's gap.", "states": [{"charge": 2, "method": "HSE06", "net_spin_μB": 0, "structure": "One Os lies on a site of W, with 6 Se at 2.49 Å and 6 W at 3.30 Å.", "Bader_charges_e": ["Os +0.22"], "one_electron_levels_in_the_gap_eV": {"HSE06": ["1.32: empty, 55% on W, 27% on Se, 18% on Os", "1.50 (×2): empty, 39% on Se, 38% on W, 23% on Os"], "r²SCAN+rVV10 with spin–orbit coupling": ["0.66 (×2): empty", "0.70 (×2): empty", "0.97 (×2): empty"]}, "charge_correction_eV": 2.95, "nearest_atoms": ["Os 0.00 0.00 0.00", "Se 0.00 1.88 1.64", "Se 1.63 -0.94 -1.63", "Se -1.63 -0.94 -1.63", "Se 0.00 1.88 -1.64", "Se 1.63 -0.94 1.64", "Se -1.63 -0.94 1.64", "W 1.64 2.86 0.00", "W -1.64 2.86 0.00", "W 1.65 -2.85 0.00", "W 3.30 -0.01 0.00", "W -3.30 -0.01 0.00", "W -1.65 -2.85 0.00"]}, {"charge": 1, "method": "HSE06", "net_spin_μB": 1, "structure": "One Os lies 0.19 Å sideways from a site of W, with 6 Se at 2.45 (×2) and 2.51 (×4) Å and 6 W at 3.14 (×2), 3.28 (×2) and 3.53 (×2) Å.", "largest_moments_μB": ["W 0.30", "W 0.30", "Os 0.26"], "Bader_charges_e": ["Os +0.26"], "one_electron_levels_in_the_gap_eV": {"HSE06": ["0.43: up, filled, 50% on W, 33% on Se, 17% on Os", "1.67: up, empty, 50% on W, 30% on Se, 19% on Os", "1.83: up, empty, 54% on W, 33% on Se, 13% on Os", "1.46: down, empty, 52% on W, 31% on Se, 17% on Os", "1.72: down, empty, 48% on W, 31% on Se, 21% on Os", "1.93: down, empty, 56% on W, 33% on Se, 11% on Os"], "r²SCAN+rVV10 with spin–orbit coupling": ["0.29: filled", "0.82: empty", "0.97: empty", "1.00: empty", "1.20: empty", "1.28: empty"]}, "charge_correction_eV": 0.74, "nearest_atoms": ["Os 0.00 0.00 0.00", "Se -0.20 1.93 1.59", "Se -1.77 -0.79 1.59", "Se -0.20 1.93 -1.60", "Se -1.77 -0.79 -1.60", "Se 1.54 -0.89 1.68", "Se 1.54 -0.89 -1.69", "W 1.51 -2.75 0.00", "W 3.14 0.06 0.00", "W -1.81 -2.74 0.00", "W 1.47 2.93 0.00", "W -1.88 2.99 0.00", "W -3.53 0.14 0.00"]}, {"charge": 0, "method": "HSE06", "net_spin_μB": 0, "structure": "One Os lies 0.34 Å sideways from a site of W, with 6 Se at 2.43 (×2) and 2.52 (×4) Å and 4 W at 3.02 (×2) and 3.27 (×2) Å.", "Bader_charges_e": ["Os +0.25"], "one_electron_levels_in_the_gap_eV": {"HSE06": ["0.61: filled, 55% on W, 32% on Se, 13% on Os", "1.88: empty, 56% on W, 27% on Se, 16% on Os"], "r²SCAN+rVV10 with spin–orbit coupling": ["0.47 (×2): filled", "1.18 (×2): empty"]}, "nearest_atoms": ["Os 0.00 0.00 0.00", "Se 1.51 -1.29 -1.55", "Se -1.51 -1.29 -1.55", "Se 1.51 -1.29 1.56", "Se -1.51 -1.29 1.56", "Se 0.00 1.70 1.73", "Se 0.00 1.70 -1.73", "W -1.61 2.56 0.00", "W 1.61 2.56 0.00", "W 3.26 -0.34 0.00", "W -3.26 -0.34 0.01", "W 1.61 -3.33 0.00", "W -1.60 -3.33 0.00"], "next_states_found": [{"higher_by_eV": {"HSE06": 0.33}, "net_spin_μB": 2, "structure": "One Os lies 0.19 Å sideways from a site of W, with 6 Se at 2.48 (×4) and 2.52 (×2) Å and 6 W at 3.14 (×2), 3.37 (×2) and 3.51 (×2) Å."}]}, {"charge": -1, "method": "HSE06", "net_spin_μB": 1, "structure": "One Os lies 0.37 Å sideways from a site of W, with 6 Se at 2.43 (×2), 2.50 (×2) and 2.54 (×2) Å and 5 W at 2.97, 3.07, 3.19, 3.52 and 3.67 Å.", "largest_moments_μB": ["W 0.54", "Os 0.23", "W -0.07"], "Bader_charges_e": ["Os +0.27"], "one_electron_levels_in_the_gap_eV": {"HSE06": ["0.76: up, filled, 53% on W, 32% on Se, 15% on Os", "1.21: up, filled, 54% on W, 31% on Se, 15% on Os", "0.79: down, filled, 52% on W, 32% on Se, 16% on Os"], "r²SCAN+rVV10 with spin–orbit coupling": ["0.62 (×2): filled", "1.00: filled", "1.38: empty"]}, "charge_correction_eV": 0.74, "nearest_atoms": ["Os 0.00 0.00 0.00", "Se -1.62 -1.24 1.52", "Se -1.62 -1.24 -1.52", "Se 1.44 -1.31 1.57", "Se 1.44 -1.31 -1.57", "Se -0.09 1.70 1.74", "Se -0.09 1.70 -1.74", "W 1.52 2.55 0.00", "W -1.69 2.56 0.00", "W 3.17 -0.35 0.00", "W -1.73 -3.31 0.00", "W -3.50 -0.40 0.00", "W 1.51 -3.34 0.00", "Se 3.17 1.55 -1.66", "Se 3.17 1.55 1.66"], "next_states_found": [{"higher_by_eV": {"HSE06": 0.48}, "net_spin_μB": 3, "structure": "One Os lies on a site of W, with 6 Se at 2.50 Å and 6 W at 3.35 Å."}]}], "lowest_neutral_shapes_of_the_search": [{"method": "r²SCAN+rVV10, roughly, in the small cell", "above_the_lowest_eV": 0.0, "net_spin_μB": 0, "structure": "One Os lies 0.32 Å sideways from a site of W, with 6 Se at 2.43 (×2) and 2.53 (×4) Å and 4 W at 3.04 (×2) and 3.30 (×2) Å."}, {"method": "r²SCAN+rVV10, roughly, in the small cell", "above_the_lowest_eV": 0.26, "net_spin_μB": 2, "structure": "One Os lies 0.18 Å sideways from a site of W, with 6 Se at 2.49 (×4) and 2.53 (×2) Å and 6 W at 3.16 (×2), 3.37 (×2) and 3.52 (×2) Å."}], "run_times": ["r²SCAN+rVV10 single point in our DFT code (48 atoms): 18 s on 4 vCPUs (AMD EPYC).", "r²SCAN+rVV10 rough relaxations of the search, up to eight in turn, in our DFT code, 17 runs (48 atoms): 51 to 2,890 s each on 4 vCPUs (AMD EPYC, Intel Xeon).", "relaxations with a learned potential, and not DFT (48 atoms): 6 s on one shared H100.", "relaxations with the learned potential PET-MAD, and not DFT (48 atoms): 86 s on 16 vCPUs (AMD EPYC).", "r²SCAN+rVV10 single point in our DFT code, 6 runs (108 atoms): 47 to 92 s each on 16 vCPUs (AMD EPYC, Intel Xeon).", "r²SCAN+rVV10 relaxation in our DFT code, 11 runs (108 atoms): 86 to 651 s each on 16 vCPUs (AMD EPYC, Intel Xeon).", "HSE06 single point in our DFT code (108 atoms): 14 s on one H200.", "HSE06 relaxation in our DFT code, 12 runs (108 atoms): 11 to 23 s each on one H200.", "HSE06 search for a lower electronic state in our DFT code, 4 runs (108 atoms): 38 to 49 s each on one H200.", "r²SCAN+rVV10 search for a lower electronic state in our DFT code, 4 runs (108 atoms): 318 to 1,015 s each on 16 vCPUs (AMD EPYC, Intel Xeon).", "screened hybrid single point in our DFT code (108 atoms): 36 s on one H200.", "screened hybrid single point with a search for a lower electronic state in our DFT code, 4 runs (108 atoms): 50 to 153 s each on one H200.", "rev-vdW-DF2 single point in our DFT code (108 atoms): 27 s on 16 vCPUs (AMD EPYC).", "rev-vdW-DF2 relaxation with a search for a lower electronic state in our DFT code, 4 runs (108 atoms): 70 to 278 s each on 16 vCPUs (AMD EPYC, Intel Xeon).", "r²SCAN+rVV10 spin–orbit single point in our DFT code (108 atoms): 15 s on one H200.", "r²SCAN+rVV10 spin–orbit single point with a search for a lower electronic state in our DFT code, 4 runs (108 atoms): 22 to 52 s each on one H200."]}